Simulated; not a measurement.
{"formula": "ZrCuAl2", "space_group": "R-3m", "property": "Bader charges", "method": {"name": "r²SCAN, with Bader's analysis of the density", "program": "our DFT code", "known_error": "In our tests on over 100 crystals, our DFT code's and VASP's mean charges of an element differed by 0.01 e in the median, and by about 0.3 e at most, in perchlorates, where our DFT code's match a calculation with all the electrons."}, "notes": ["Sites are numbered by element in the order of the structure's list, and are given only where an element's atoms differ by 0.05 e or more.", "A Bader charge is not an oxidation state: in a salt it's usually smaller, and in an alloy it also counts how the atoms share the space.", "Our own script averages the atoms' charges, and gives any maximum of the density on a bond between two like atoms of a non-metal or metalloid to those atoms.", "Electrons between the atoms, as in an electride, count as an atom's unless the density has a maximum there."], "values": {"mean_charges_e": {"Zr": 1.19, "Cu": -1.88, "Al": 0.35}, "charges_of_unlike_sites_e": {"Zr1": 1.35, "Zr2": 1.12, "Cu1": -1.79, "Cu2": -1.93}, "mean_basin_volumes_Å3": {"Zr": 16.6, "Cu": 20.5, "Al": 13.5}}, "structure": {"cell": {"a": 5.28, "c": 23.873}, "sites": [["Zr", "3a", 0, 0, 0], ["Zr", "6c", 0, 0, 0.1412], ["Cu", "3b", 0, 0, 0.5], ["Cu", "6c", 0, 0, 0.3342], ["Al", "18h", 0.1651, 0.8349, 0.2498]], "relaxed_in": "r²SCAN", "starting_structure": "a calculated one from the Alexandria database"}, "ground_state": {"method": "r²SCAN", "program": "our DFT code", "energy_above_hull_meV_per_atom": 0, "magnetic_order": "none"}, "run_times": {"this_property": ["Our DFT code, r²SCAN single point with Bader charges (12 atoms, 500 k-points): 42 s on 4 vCPUs (AMD EPYC)."]}}